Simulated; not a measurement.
{"material": "amorphous SiO₂/largely crystalline HfO₂ with an oxide layer of 75% Li and 25% Sc", "family": "dipole layers between amorphous silica and largely crystalline hafnia", "design": {"dopant": "Li", "codopant": "Sc", "share": 25}, "added_cations_1e14_per_cm2": {"Li": 5.44, "Sc": 1.81}, "method": "Learned potentials made this structure. NEP89 quenched the two films, and PET-MAD relaxed them, and then, with every mass set to 25 u, melted the middle of the stack at 5000 K, held it at 3200 K for 4.5 ps, cooled it to 1400 K in 9 ps and then to 100 K, and relaxed it. r²SCAN at 500 eV (PAW, Γ point, dipole correction) then relaxed it for up to 12 steps, towards 0.12 eV/Å. Atoms tagged 0 stayed where the potentials put them, and those tagged 2 moved as one body. The undoped stacks' and crystalline oxides' values were calculated beforehand in the DFT code, with the same PAW files. A threshold shift is the vacuum step of a blank, which is the same stack with a layer of HfO₂, less this stack's.", "check_against_measurements": "This method missed its check: for six elements, differences between mean shifts were 0.32 V off, where 0.25 was allowed and predicting no change gives 0.44. That supports a large change's direction, and not its size. The other quantities are unchecked. No measured shift was compared for Li. Measured with Sc alone, in other stacks: −0.05 V for a whole film of its oxide, with fixed charge taken out (Adachi et al., ECS Transactions 11(4), 157, 2007).", "limits": "There is no silicon channel, gate metal or fixed charge, and the layer was put at the interface by hand. The potentials have no explicit long-range electrostatics. PET-MAD's energies favour large dipoles more than r²SCAN's do, so it probably exaggerates differences between layers. The slab's free faces can set its gap. The melt's height is fixed by an assumed volume for each oxide, which the added thickness mostly repeats.", "note": "This is one small glass. Its step scatters from glass to glass by 0.6 to 1.2 V, depending on the layer, so only the mean of many is a prediction. A state's shares are as the DFT code divides it among the atoms, and another division would give other shares.", "zero_of_the_shifts": "The blank only adds HfO₂ to HfO₂, which should shift nothing, yet its vacuum step lies 0.26 ± 0.05 V from that of the stack with no layer, for an unknown cause. So the zero of these shifts is unsure by about that much, and those from the blank were mostly more negative than the measured ones.", "threshold_shift_of_all_cells_V": {"mean": -0.676, "standard_error": 0.066, "cells": 127, "mean_from_the_stack_with_no_layer": -0.414}, "r2SCAN": {"vacuum_step_hafnia_less_silica_eV": -0.873, "slab_gap_eV": 4.316, "highest_filled_state_shares": {"O": 0.94, "Si": 0.01, "Hf": 0.04, "Li": 0.01, "Sc": 0.0}, "lowest_empty_state_shares": {"O": 0.39, "Si": 0.0, "Hf": 0.61, "Li": 0.0, "Sc": 0.0}, "threshold_shift_V": -0.478, "largest_force_left_eV_per_angstrom": 0.111, "dopants": {"Li": {"effective_coordination_number": 2.98, "oxygen_bond_angstrom": 1.943, "share_of_its_oxygens_on_Si": 0.75, "share_of_its_oxygens_on_Hf": 0.38}, "Sc": {"effective_coordination_number": 4.88, "oxygen_bond_angstrom": 2.074, "share_of_its_oxygens_on_Si": 0.6, "share_of_its_oxygens_on_Hf": 0.4}}, "Si_O_Si_bridges": 42, "oxygens_on_one_Si": 12, "O_O_bonds": 0}, "structure_from_the_learned_potentials": {"cell_angstrom": [10.5, 10.5, 28.0], "elements": "O O O O Si O O Si O Si O Si O O O O O Si Si O O Si Si Si O Si O O O Si O O O Si Si O O O Si O Si O O Si O Si O O Si O O O O O Si O O O O O O Si O Si Si O O O Si O O Si O O Hf O O O O O Hf O Hf Hf O O O Hf Hf O Hf Hf O O Hf Hf O O O O O O O O O Hf O O Hf Hf O O O O O O O Hf O O O Hf Hf Hf O Hf Hf O O O Hf O O O Hf O O O Hf O Hf O Hf O O Li Li Li O O Sc O Li O Li Li O Sc", "tags": "11101010110011101010101001111111010100000111000000000001100111001111000111221212221211212222211111112212122121221211212111211122221221122111212211111111111111", "positions_angstrom": [[8.35, 4.113, 11.019], [7.571, 8.226, 9.946], [0.522, 9.895, 11.879], [5.884, 2.443, 5.752], [1.397, 0.703, 11.529], [0.564, 1.267, 5.668], [1.704, 0.959, 17.276], [8.22, 1.629, 8.553], [8.961, 6.189, 9.713], [2.243, 6.566, 13.521], [4.979, 0.571, 7.518], [3.121, 4.092, 7.935], [5.971, 8.784, 11.957], [0.628, 8.126, 10.245], [2.374, 5.274, 12.618], [8.508, 2.124, 5.513], [0.777, 6.655, 14.337], [9.2, 8.319, 6.13], [1.489, 7.387, 9.026], [8.0, 7.351, 5.524], [5.964, 3.366, 10.114], [5.835, 0.018, 8.771], [6.496, 7.596, 11.1], [1.862, 1.843, 9.03], [3.276, 1.653, 5.884], [4.428, 7.757, 9.295], [8.207, 1.839, 10.144], [3.576, 4.521, 9.528], [9.393, 8.11, 13.195], [9.735, 6.613, 13.762], [5.622, 0.642, 10.277], [1.477, 5.841, 8.992], [7.012, 6.582, 7.801], [8.636, 5.644, 11.225], [3.934, 6.487, 6.422], [2.906, 7.957, 9.908], [9.583, 1.3, 7.749], [5.411, 6.386, 5.728], [4.66, 1.943, 6.702], [0.157, 7.94, 5.48], [6.974, 6.236, 6.2], [2.684, 10.184, 11.037], [3.328, 1.981, 9.82], [7.293, 2.937, 10.959], [1.915, 0.639, 7.938], [9.534, 1.0, 6.146], [1.792, 3.168, 8.067], [2.84, 7.321, 5.563], [8.152, 7.243, 8.761], [7.395, 0.229, 8.364], [2.162, 9.77, 5.677], [4.149, 7.168, 7.864], [7.429, 4.682, 5.881], [3.195, 5.057, 6.647], [1.643, 8.293, 6.06], [0.373, 3.421, 18.896], [5.29, 6.84, 10.288], [9.048, 9.944, 5.879], [7.467, 2.858, 7.794], [9.78, 5.745, 12.365], [4.179, 2.99, 11.872], [6.964, 1.311, 13.598], [4.41, 3.12, 7.792], [1.981, 0.748, 6.293], [4.34, 3.28, 10.297], [0.837, 1.569, 10.26], [5.283, 9.038, 8.932], [2.07, 1.473, 12.742], [7.337, 3.072, 6.186], [9.196, 7.953, 7.733], [1.437, 8.235, 7.657], [1.784, 8.77, 11.274], [7.374, 8.68, 18.932], [0.351, 9.091, 18.776], [2.121, 0.627, 22.092], [0.368, 7.026, 22.516], [2.109, 3.606, 16.886], [2.124, 9.874, 20.507], [7.122, 8.463, 14.692], [5.622, 9.881, 20.504], [9.12, 0.628, 22.09], [5.621, 7.354, 20.705], [8.979, 9.783, 18.282], [5.621, 0.631, 22.088], [7.334, 3.492, 18.813], [8.727, 6.244, 14.969], [5.621, 2.104, 20.698], [7.512, 2.238, 17.054], [7.372, 8.468, 20.988], [7.372, 4.586, 22.461], [5.621, 5.88, 22.092], [0.373, 3.214, 20.99], [3.872, 4.585, 22.464], [8.115, 0.233, 13.138], [7.317, 7.153, 16.172], [0.303, 2.453, 16.953], [3.438, 1.557, 15.238], [3.698, 5.924, 18.023], [0.304, 9.792, 14.971], [3.886, 3.512, 18.858], [0.371, 4.584, 22.461], [9.122, 7.349, 20.695], [0.423, 2.214, 15.049], [7.374, 7.028, 22.514], [9.351, 1.092, 17.453], [7.372, 3.218, 20.987], [2.121, 7.346, 20.701], [3.872, 8.598, 18.927], [3.87, 8.466, 20.991], [9.181, 4.912, 18.422], [7.372, 9.836, 22.462], [0.37, 9.833, 22.458], [5.576, 3.1, 16.935], [2.121, 2.097, 20.7], [4.083, 0.511, 18.083], [5.568, 8.454, 16.785], [3.869, 7.026, 22.52], [5.625, 4.721, 18.171], [9.122, 2.1, 20.7], [2.259, 7.926, 12.539], [7.002, 0.546, 17.96], [2.032, 4.836, 18.452], [3.871, 3.217, 20.989], [3.988, 7.236, 16.532], [5.665, 5.891, 16.388], [2.25, 9.766, 18.29], [2.121, 5.877, 22.093], [5.621, 4.632, 20.506], [3.871, 1.777, 22.516], [3.873, 9.835, 22.465], [3.655, 2.178, 17.037], [7.37, 1.778, 22.513], [9.119, 9.877, 20.504], [9.073, 3.641, 16.853], [5.605, 9.671, 18.401], [9.122, 4.626, 20.503], [0.371, 1.775, 22.519], [7.586, 6.002, 17.998], [8.886, 9.483, 14.54], [0.384, 5.911, 18.118], [9.121, 5.88, 22.087], [8.797, 8.703, 16.599], [0.372, 8.463, 20.987], [2.124, 4.626, 20.508], [3.344, 6.807, 14.694], [5.775, 9.168, 13.705], [0.874, 8.165, 15.789], [2.156, 5.286, 10.725], [2.432, 8.54, 16.743], [7.29, 1.695, 15.121], [4.283, 0.96, 11.818], [5.528, 0.587, 13.314], [2.787, 3.492, 13.092], [7.338, 6.419, 11.821], [9.591, 8.747, 11.408], [6.93, 10.297, 11.486], [7.008, 2.491, 12.472], [1.636, 0.79, 14.757]]}, "structure_after_r2SCAN": {"cell_angstrom": [10.5, 10.5, 28.0], "elements": "O O O O Si O O Si O Si O Si O O O O O Si Si O O Si Si Si O Si O O O Si O O O Si Si O O O Si O Si O O Si O Si O O Si O O O O O Si O O O O O O Si O Si Si O O O Si O O Si O O Hf O O O O O Hf O Hf Hf O O O Hf Hf O Hf Hf O O Hf Hf O O O O O O O O O Hf O O Hf Hf O O O O O O O Hf O O O Hf Hf Hf O Hf Hf O O O Hf O O O Hf O O O Hf O Hf O Hf O O Li Li Li O O Sc O Li O Li Li O Sc", "tags": "11101010110011101010101001111111010100000111000000000001100111001111000111221212221211212222211111112212122121221211212111211122221221122111212211111111111111", "positions_angstrom": [[8.399, 4.153, 10.924], [7.555, 8.236, 9.934], [0.406, 9.946, 11.736], [5.884, 2.443, 5.752], [1.326, 0.723, 11.447], [0.564, 1.267, 5.668], [1.721, 1.504, 16.882], [8.22, 1.629, 8.553], [9.0, 6.25, 9.736], [2.237, 6.743, 13.528], [4.979, 0.571, 7.518], [3.121, 4.092, 7.935], [5.896, 8.789, 11.906], [0.595, 8.112, 10.185], [2.463, 5.416, 12.699], [8.508, 2.124, 5.513], [0.757, 6.825, 14.31], [9.2, 8.319, 6.13], [1.493, 7.361, 9.01], [8.0, 7.351, 5.524], [5.969, 3.45, 10.024], [5.835, 0.018, 8.771], [6.469, 7.598, 11.087], [1.862, 1.843, 9.03], [3.276, 1.653, 5.884], [4.416, 7.76, 9.295], [8.179, 1.864, 10.136], [3.578, 4.558, 9.499], [9.424, 8.214, 13.002], [9.722, 6.779, 13.726], [5.586, 0.683, 10.244], [1.466, 5.816, 8.99], [7.012, 6.582, 7.801], [8.646, 5.676, 11.236], [3.934, 6.487, 6.422], [2.889, 7.939, 9.889], [9.583, 1.3, 7.749], [5.411, 6.386, 5.728], [4.66, 1.943, 6.702], [0.157, 7.94, 5.48], [6.974, 6.236, 6.2], [2.586, 10.212, 10.887], [3.32, 2.01, 9.819], [7.287, 3.025, 10.883], [1.915, 0.639, 7.938], [9.534, 1.0, 6.146], [1.792, 3.168, 8.067], [2.84, 7.321, 5.563], [8.152, 7.243, 8.761], [7.395, 0.229, 8.364], [2.162, 9.77, 5.677], [4.149, 7.168, 7.864], [7.429, 4.682, 5.881], [3.195, 5.057, 6.647], [1.643, 8.293, 6.06], [0.361, 3.942, 18.529], [5.283, 6.825, 10.264], [9.048, 9.944, 5.879], [7.467, 2.858, 7.794], [9.735, 5.765, 12.429], [4.187, 3.068, 11.82], [6.897, 1.486, 13.458], [4.41, 3.12, 7.792], [1.981, 0.748, 6.293], [4.358, 3.328, 10.249], [0.788, 1.643, 10.216], [5.275, 9.039, 8.93], [2.109, 1.442, 12.62], [7.337, 3.072, 6.186], [9.196, 7.953, 7.733], [1.437, 8.235, 7.657], [1.697, 8.823, 11.205], [7.352, 9.171, 18.544], [0.361, 9.642, 18.42], [2.108, 1.152, 21.732], [0.356, 7.55, 22.156], [2.096, 4.144, 16.504], [2.112, 10.398, 20.148], [7.192, 8.753, 14.41], [5.609, 10.406, 20.144], [9.107, 1.153, 21.73], [5.608, 7.879, 20.345], [8.978, 10.342, 17.962], [5.608, 1.156, 21.728], [7.347, 3.984, 18.488], [8.728, 6.599, 14.987], [5.608, 2.629, 20.338], [7.524, 2.732, 16.765], [7.359, 8.992, 20.628], [7.359, 5.11, 22.101], [5.608, 6.405, 21.733], [0.36, 3.738, 20.63], [3.86, 5.109, 22.104], [8.1, 0.499, 12.931], [7.315, 7.7, 16.049], [0.291, 2.996, 16.525], [3.455, 2.215, 14.853], [3.669, 6.463, 17.849], [0.356, 10.099, 14.671], [3.855, 4.01, 18.503], [0.358, 5.108, 22.101], [9.109, 7.874, 20.335], [0.44, 2.537, 14.682], [7.361, 7.552, 22.155], [9.39, 1.617, 17.112], [7.359, 3.742, 20.627], [2.108, 7.871, 20.342], [3.877, 9.116, 18.525], [3.857, 8.99, 20.632], [9.19, 5.404, 18.062], [7.359, 10.36, 22.103], [0.357, 10.358, 22.098], [5.601, 3.643, 16.608], [2.108, 2.621, 20.34], [4.088, 1.071, 17.715], [5.566, 9.083, 16.416], [3.856, 7.551, 22.16], [5.629, 5.236, 17.89], [9.11, 2.624, 20.34], [2.205, 8.052, 12.494], [7.074, 1.109, 17.81], [2.006, 5.343, 18.099], [3.858, 3.742, 20.63], [3.976, 7.833, 16.431], [5.634, 6.49, 16.238], [2.248, 10.348, 17.952], [2.108, 6.402, 21.733], [5.608, 5.157, 20.146], [3.858, 2.301, 22.156], [3.86, 10.36, 22.105], [3.679, 2.755, 16.678], [7.357, 2.303, 22.153], [9.106, 10.402, 20.145], [9.054, 4.136, 16.48], [5.617, 10.26, 18.055], [9.109, 5.151, 20.144], [0.358, 2.299, 22.159], [7.557, 6.474, 17.826], [8.962, 9.731, 14.217], [0.374, 6.443, 17.754], [9.108, 6.404, 21.727], [8.823, 9.228, 16.306], [0.359, 8.988, 20.627], [2.111, 5.15, 20.148], [3.295, 7.144, 14.694], [5.672, 9.279, 13.628], [0.862, 8.529, 15.628], [2.191, 5.305, 10.785], [2.45, 9.213, 16.36], [7.205, 1.912, 14.966], [4.177, 1.042, 11.757], [5.507, 0.672, 13.19], [3.05, 3.644, 13.293], [7.321, 6.426, 11.801], [9.506, 8.745, 11.148], [6.819, 10.33, 11.477], [6.903, 2.711, 12.401], [1.694, 1.089, 14.663]]}, "run_times": ["melt and quench of 2 cells with the learned potential PET-MAD, 64 runs (158 atoms): 2,094 to 6,253 s each on 4 vCPUs (AMD EPYC, Intel Xeon).", "r²SCAN relaxation, 127 runs (158 atoms): 86 to 1,004 s each on 16 vCPUs (AMD EPYC, Intel Xeon).", "HSE06 single point, 4 runs (158 atoms): 359 to 595 s each on 16 vCPUs (AMD EPYC, Intel Xeon)."]}